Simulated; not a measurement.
{"material": "amorphous SiO₂/largely crystalline HfO₂ with an oxide layer of 50% P and 50% Yb, at 3.6×10¹⁴ cations/cm²", "family": "thinner and thicker dipole layers between amorphous silica and largely crystalline hafnia", "design": {"dopant": "P", "codopant": "Yb", "share": 50, "cations": 4}, "added_cations_1e14_per_cm2": {"P": 1.81, "Yb": 1.81}, "method": "Learned potentials made this structure. NEP89 quenched the two films, and PET-MAD relaxed them, and then, with every mass set to 25 u, melted the middle of the stack at 5000 K, held it at 3200 K for 4.5 ps, cooled it to 1400 K in 9 ps and then to 100 K, and relaxed it. r²SCAN in VASP at 420 eV (PAW, Γ point, dipole correction) then relaxed it for up to 12 steps, towards 0.12 eV/Å. Atoms tagged 0 stayed where the potentials put them, and those tagged 2 moved as one body. A threshold shift is the vacuum step of a blank, which is the same stack with a layer of HfO₂, less this stack's. The learned potential is poor for open 4f shells, so it melted Lu in place of Yb, and only the DFT relaxation tells the two apart. There Yb is trivalent, with its 4f electrons held in the core, so their levels are left out of the gap. In trials with P alone, at eight cations a cell, no chain of bonds joined the silica to the hafnia in 3 of 16 cells. The shift of such a cell is that of two separate faces with the oxide between them, and not of a bonded gate stack. Our DFT code has no PAW file of Eu, Gd or Yb with 4f in the core, so VASP calculated these cells. The undoped ones are our DFT code's. The blank's layer has as many cations as this one. What HSE06 adds to the blank is taken from a blank with eight. No cell was tested for whether bonds still join the silica to the hafnia.", "check_against_measurements": "At this dose the method failed its check. With La, Al and Y, mean shifts from the blank were 0.165 V off, where predicting no shift gives 0.166, though the three came out in the measured order. From the stack with no layer, which wasn't the check's zero, they were 0.05 V off. The measured values were interpolated or scaled from other doses, and the other elements and quantities are unchecked at this one. No measured shift was compared for P. No measured shift was compared for Yb.", "limits": "There is no silicon channel, gate metal or fixed charge, and the layer was put at the interface by hand. The potentials have no explicit long-range electrostatics. PET-MAD's energies favour large dipoles more than r²SCAN's do, so it probably exaggerates differences between layers. The slab's free faces can set its gap. The melt's height is fixed by an assumed volume for each oxide, which the added thickness mostly repeats.", "note": "This is one small glass. Its step scatters from glass to glass by 0.6 to 1.2 V, depending on the layer, so only the mean of many is a prediction. A state's shares are of its weight inside VASP's PAW spheres, and another division would give other shares.", "zero_of_the_shifts": "The blank only adds HfO₂ to HfO₂, which should shift nothing, yet its vacuum step lies 0.21 ± 0.05 V from that of the stack with no layer, for an unknown cause. So the zero of these shifts is unsure by about that much, and those from the blank were mostly more negative than the measured ones. This layer's mean shift is negative from the blank and positive from the stack with no layer, so the calculation doesn't show which way it moves a threshold.", "threshold_shift_of_all_cells_V": {"mean": -0.205, "standard_error": 0.078, "cells": 126, "mean_from_the_stack_with_no_layer": 0.014}, "r2SCAN": {"vacuum_step_hafnia_less_silica_eV": -0.731, "slab_gap_eV": 3.644, "highest_filled_state_shares": {"O": 0.9, "Si": 0.0, "Hf": 0.1, "Yb": 0.0, "P": 0.0}, "lowest_empty_state_shares": {"O": 0.13, "Si": 0.0, "Hf": 0.85, "Yb": 0.01, "P": 0.0}, "threshold_shift_V": 0.406, "largest_force_left_eV_per_angstrom": 0.093, "dopants": {"P": {"effective_coordination_number": 3.97, "oxygen_bond_angstrom": 1.533, "share_of_its_oxygens_on_Si": 0.0, "share_of_its_oxygens_on_Hf": 1.0}, "Yb": {"effective_coordination_number": 4.67, "oxygen_bond_angstrom": 2.168, "share_of_its_oxygens_on_Si": 0.67, "share_of_its_oxygens_on_Hf": 0.56}}, "Si_O_Si_bridges": 42, "oxygens_on_one_Si": 12, "O_O_bonds": 0}, "structure_from_the_learned_potentials": {"cell_angstrom": [10.5, 10.5, 29.0], "elements": "O Si O O O O Si O O O Si O O O Si O O Si O Si O Si O O O Si O Si Si O Si Si O O O O Si O O O O O Si O O O O O Si Si Si Si O O O O O O O O Si O O Si Si Si O O Si O Si O Hf O O O Hf Hf Hf O O O Hf Hf O O O Hf Hf O O Hf O O O O Hf O O Hf Hf Hf O O O O O O Hf O Hf O O O O O Hf O Hf Hf O Hf O Hf O O O O O O Hf O Hf O O O O O Hf Hf O O O O Yb P O O O Yb O O O O O P", "tags": "101011110110010110111010100010111101110000100001001010100100000101101100222222211122122112121111122112221122211121212121212121212211221212111211111111111111", "positions_angstrom": [[10.417, 2.25, 15.198], [9.276, 6.598, 9.186], [9.738, 9.901, 10.32], [2.996, 5.014, 5.469], [6.462, 2.863, 11.203], [7.088, 3.43, 13.868], [7.658, 6.007, 14.634], [9.863, 7.315, 13.054], [1.563, 6.036, 7.2], [8.809, 6.294, 10.703], [0.398, 0.05, 11.283], [9.256, 2.443, 7.754], [2.486, 1.594, 9.194], [10.01, 10.143, 12.657], [8.118, 1.306, 7.643], [7.75, 0.667, 11.556], [4.142, 7.209, 12.08], [5.619, 5.34, 8.74], [4.006, 1.102, 11.295], [3.016, 0.437, 10.229], [6.274, 5.59, 15.471], [3.418, 9.474, 7.724], [2.478, 2.59, 12.84], [8.483, 7.932, 8.668], [5.028, 2.248, 13.421], [4.455, 5.193, 6.172], [5.246, 6.572, 5.81], [1.819, 4.564, 6.537], [9.325, 1.389, 15.973], [4.248, 5.209, 7.83], [3.672, 1.494, 12.867], [0.038, 3.049, 10.493], [8.908, 5.129, 15.085], [8.921, 2.894, 10.45], [0.328, 7.123, 9.133], [2.842, 4.983, 11.714], [8.673, 9.856, 11.585], [0.489, 4.021, 11.671], [0.644, 3.569, 9.041], [4.739, 2.2, 7.887], [10.146, 8.079, 6.759], [4.772, 8.794, 7.148], [8.59, 7.008, 12.152], [6.522, 4.073, 8.221], [7.016, 1.912, 6.609], [3.622, 9.763, 9.326], [6.17, 6.789, 8.268], [7.892, 8.502, 11.851], [5.922, 2.996, 7.13], [5.887, 7.631, 6.895], [7.61, 1.94, 10.528], [8.675, 8.676, 7.243], [1.917, 10.024, 11.158], [8.685, 10.321, 7.291], [0.556, 1.596, 10.964], [0.257, 4.085, 6.434], [2.465, 3.141, 7.058], [7.53, 6.117, 13.008], [2.119, 8.528, 7.577], [7.323, 1.287, 9.058], [10.026, 3.853, 7.887], [3.101, 0.407, 6.99], [5.366, 3.873, 5.87], [4.32, 5.686, 11.662], [0.922, 7.451, 7.639], [6.017, 3.371, 12.674], [5.184, 4.737, 12.669], [9.201, 5.213, 8.288], [1.835, 4.07, 12.589], [5.134, 5.422, 10.259], [3.167, 1.871, 7.738], [7.318, 8.254, 6.405], [9.737, 2.417, 22.001], [8.382, 9.42, 23.462], [3.131, 5.916, 23.471], [8.382, 5.916, 23.463], [9.75, 5.915, 21.994], [7.08, 4.164, 23.1], [9.75, 9.418, 21.992], [0.159, 5.722, 19.652], [4.249, 7.95, 15.014], [6.106, 3.252, 17.516], [1.835, 7.666, 23.101], [7.087, 7.667, 23.092], [5.972, 0.921, 15.81], [8.323, 0.68, 21.511], [5.932, 2.419, 23.529], [10.248, 6.852, 18.007], [8.612, 9.399, 17.744], [3.074, 4.159, 21.52], [4.554, 6.004, 19.893], [1.827, 0.668, 23.108], [4.613, 2.408, 19.892], [4.279, 9.405, 19.89], [4.324, 7.481, 17.527], [8.358, 7.486, 18.124], [3.441, 0.758, 19.411], [0.68, 2.417, 23.531], [5.602, 4.164, 21.716], [6.048, 2.92, 15.529], [0.105, 4.265, 15.507], [4.498, 5.917, 21.999], [0.354, 4.164, 21.718], [5.942, 5.922, 23.521], [9.8, 1.086, 17.572], [3.706, 4.435, 18.073], [3.086, 7.669, 21.517], [5.601, 0.671, 21.716], [4.485, 2.418, 22.008], [9.728, 2.535, 19.771], [0.653, 3.864, 19.116], [10.279, 8.664, 16.945], [5.943, 9.415, 23.522], [7.297, 4.348, 19.277], [5.612, 7.668, 21.705], [1.876, 10.132, 18.897], [7.08, 0.67, 23.1], [7.742, 7.584, 15.193], [4.497, 9.418, 22.0], [0.289, 0.675, 19.292], [3.123, 2.42, 23.489], [3.499, 7.641, 19.378], [8.324, 4.158, 21.512], [5.347, 4.167, 19.287], [0.69, 5.92, 23.525], [1.808, 2.173, 19.368], [3.131, 9.42, 23.473], [0.608, 6.194, 16.33], [0.354, 0.671, 21.717], [3.072, 0.68, 21.522], [5.767, 7.489, 16.099], [9.751, 4.087, 17.661], [1.829, 4.164, 23.107], [8.374, 2.419, 23.48], [3.975, 3.171, 15.87], [0.364, 7.667, 21.708], [6.458, 9.291, 17.015], [8.337, 7.669, 21.507], [8.102, 2.936, 18.24], [2.453, 7.298, 16.265], [9.537, 9.641, 19.57], [0.69, 9.414, 23.524], [3.193, 5.494, 15.88], [8.872, 10.392, 15.57], [9.966, 8.629, 14.692], [6.007, 0.288, 17.199], [1.626, 8.299, 14.735], [8.077, 2.454, 16.202], [4.62, 0.444, 17.776], [3.183, 8.625, 13.288], [1.837, 7.404, 18.259], [1.327, 4.614, 14.016], [3.394, 0.145, 13.639], [7.171, 0.76, 18.124], [1.693, 3.766, 16.971], [3.173, 4.175, 16.676]]}, "structure_after_r2SCAN": {"cell_angstrom": [10.5, 10.5, 29.0], "elements": "O Si O O O O Si O O O Si O O O Si O O Si O Si O Si O O O Si O Si Si O Si Si O O O O Si O O O O O Si O O O O O Si Si Si Si O O O O O O O O Si O O Si Si Si O O Si O Si O Hf O O O Hf Hf Hf O O O Hf Hf O O O Hf Hf O O Hf O O O O Hf O O Hf Hf Hf O O O O O O Hf O Hf O O O O O Hf O Hf Hf O Hf O Hf O O O O O O Hf O Hf O O O O O Hf Hf O O O O Yb P O O O Yb O O O O O P", "tags": "101011110110010110111010100010111101110000100001001010100100000101101100222222211122122112121111122112221122211121212121212121212211221212111211111111111111", "positions_angstrom": [[10.85, 2.281, 15.147], [9.276, 6.598, 9.186], [9.803, 9.933, 10.334], [2.996, 5.014, 5.469], [6.538, 2.923, 11.163], [7.295, 3.487, 13.785], [8.02, 6.021, 14.667], [10.081, 7.378, 12.938], [1.563, 6.036, 7.2], [8.841, 6.294, 10.701], [0.464, 0.08, 11.304], [9.256, 2.443, 7.754], [2.486, 1.594, 9.194], [10.076, 10.18, 12.671], [8.118, 1.306, 7.643], [7.796, 0.679, 11.556], [4.328, 7.267, 12.045], [5.619, 5.34, 8.74], [4.105, 1.09, 11.264], [3.06, 0.454, 10.233], [6.637, 5.664, 15.511], [3.418, 9.474, 7.724], [2.666, 2.679, 12.754], [8.483, 7.932, 8.668], [5.221, 2.252, 13.357], [4.455, 5.193, 6.172], [5.246, 6.572, 5.81], [1.819, 4.564, 6.537], [9.757, 1.396, 15.898], [4.248, 5.209, 7.83], [3.826, 1.558, 12.834], [0.095, 3.069, 10.517], [9.262, 5.121, 15.087], [8.985, 2.88, 10.455], [0.328, 7.123, 9.133], [2.953, 5.075, 11.657], [8.739, 9.881, 11.607], [0.6, 4.055, 11.667], [0.644, 3.569, 9.041], [4.739, 2.2, 7.887], [10.146, 8.079, 6.759], [4.772, 8.794, 7.148], [8.745, 7.035, 12.144], [6.522, 4.073, 8.221], [7.016, 1.912, 6.609], [3.622, 9.763, 9.326], [6.17, 6.789, 8.268], [7.987, 8.512, 11.885], [5.922, 2.996, 7.13], [5.887, 7.631, 6.895], [7.655, 1.951, 10.522], [8.675, 8.676, 7.243], [1.984, 10.059, 11.19], [8.685, 10.321, 7.291], [0.625, 1.625, 11.002], [0.257, 4.085, 6.434], [2.465, 3.141, 7.058], [7.772, 6.118, 13.059], [2.119, 8.528, 7.577], [7.323, 1.287, 9.058], [10.026, 3.853, 7.887], [3.101, 0.407, 6.99], [5.366, 3.873, 5.87], [4.443, 5.731, 11.666], [0.922, 7.451, 7.639], [6.15, 3.434, 12.652], [5.3, 4.792, 12.689], [9.201, 5.213, 8.288], [1.978, 4.14, 12.54], [5.217, 5.415, 10.265], [3.167, 1.871, 7.738], [7.318, 8.254, 6.405], [10.267, 2.42, 21.872], [8.912, 9.424, 23.333], [3.661, 5.92, 23.343], [8.911, 5.919, 23.334], [10.28, 5.919, 21.866], [7.61, 4.167, 22.972], [10.279, 9.421, 21.864], [0.6, 5.716, 19.573], [4.586, 8.036, 14.942], [6.548, 3.248, 17.429], [2.365, 7.669, 22.972], [7.616, 7.67, 22.964], [6.425, 0.885, 15.715], [8.853, 0.684, 21.382], [6.462, 2.422, 23.4], [10.734, 6.98, 18.033], [9.058, 9.432, 17.688], [3.603, 4.162, 21.391], [5.056, 6.022, 19.776], [2.357, 0.672, 22.98], [5.112, 2.41, 19.775], [4.773, 9.421, 19.774], [4.75, 7.483, 17.422], [8.835, 7.544, 18.105], [3.913, 0.78, 19.315], [1.209, 2.42, 23.402], [6.132, 4.167, 21.588], [6.43, 2.877, 15.487], [0.466, 4.287, 15.538], [5.027, 5.92, 21.87], [0.884, 4.167, 21.589], [6.472, 5.925, 23.392], [10.22, 1.074, 17.498], [4.177, 4.474, 17.968], [3.616, 7.672, 21.388], [6.131, 0.674, 21.588], [5.015, 2.421, 21.879], [10.21, 2.515, 19.68], [1.108, 3.86, 19.043], [10.715, 8.716, 16.866], [6.473, 9.418, 23.394], [7.758, 4.318, 19.19], [6.142, 7.672, 21.576], [2.368, 10.178, 18.76], [7.61, 0.673, 22.971], [8.171, 7.615, 15.17], [5.027, 9.422, 21.872], [0.778, 0.687, 19.187], [3.653, 2.423, 23.36], [4.002, 7.662, 19.286], [8.854, 4.161, 21.384], [5.81, 4.179, 19.184], [1.22, 5.923, 23.396], [2.282, 2.197, 19.276], [3.661, 9.423, 23.344], [1.002, 6.2, 16.376], [0.883, 0.674, 21.589], [3.602, 0.684, 21.393], [6.127, 7.567, 16.001], [10.198, 3.998, 17.599], [2.358, 4.167, 22.979], [8.904, 2.422, 23.351], [4.393, 3.209, 15.783], [0.894, 7.671, 21.579], [6.886, 9.288, 16.967], [8.867, 7.672, 21.378], [8.547, 2.906, 18.165], [2.836, 7.321, 16.202], [10.087, 9.615, 19.477], [1.219, 9.417, 23.395], [3.567, 5.527, 15.8], [9.28, 10.403, 15.506], [10.274, 8.616, 14.641], [6.456, 0.284, 17.119], [1.934, 8.236, 14.662], [8.496, 2.448, 16.113], [5.074, 0.47, 17.678], [3.458, 8.714, 13.267], [2.311, 7.471, 18.209], [1.574, 4.7, 13.987], [3.509, 0.248, 13.66], [7.618, 0.763, 18.039], [2.136, 3.779, 16.907], [3.597, 4.212, 16.596]]}, "run_times": ["melt and quench of 2 cells with the learned potential PET-MAD, 64 runs (156 atoms): 1,892 to 5,159 s each on 4 vCPUs (AMD EPYC, Intel Xeon).", "r²SCAN relaxation in VASP, 128 runs (156 atoms): 728 to 9,802 s each on 16 vCPUs (AMD EPYC, Intel Xeon).", "HSE06 single point in VASP, 4 runs (156 atoms): 1,035 to 1,265 s each on 16 vCPUs (AMD EPYC, Intel Xeon)."]}